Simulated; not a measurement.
{"formula": "Bi2ZnF11", "space_group": "Ibam", "property": "optical response and colour of a metal", "method": {"name": "r²SCAN", "program": "dft", "known_error": "In our tests on 21 metals, its reflectance near 633 nm missed the measured one by 4 percentage points in the median, but by 19 to 28 in copper, TiN and AuAl₂, and in an earlier test by 38 in VN."}, "notes": ["The spectrum is that of independent particles, without local fields or spin–orbit coupling. The free electrons' damping isn't calculated, but taken as 0.1 eV. The transitions between bands are smeared by 0.1 eV, and their lifetimes, which would smooth peaks and dips, are left out.", "A reflectance is a flat surface's at normal incidence, and the colour is that of its mirror reflection in daylight. They and ε are means over polarisations. The film is free-standing and has that mean ε, and the sunlight is AM1.5G. The sphere is far smaller than the wavelength, and a value for a range is a mean over photon energy. The dip is the lowest clear local minimum from 390 to 750 nm, and its place is only rough.", "The lowest plasmon is taken as the first energy at which ε₁ rises through zero with an ε₂ under 2, or under 5 if that zero is sharp. The strongest peak of energy loss can lie far higher."], "caution": "The crystal's structure or ground state is in some doubt; see the notes after the results.", "values": {"unscreened_plasma_energy_of_free_electrons_eV": 2.06, "least_unscreened_plasma_energy_over_polarisations_eV": 1.41, "polarisation_of_plasmon_and_onset": "along b", "lowest_plasmon_eV": 1.43, "interband_onset_eV": null, "width_of_clear_window_above_plasmon_eV": 1.01, "reflectance_percent": {"450 nm": 9, "550 nm": 7, "633 nm": 4, "650 nm": 4}, "permittivity_at_633_nm": {"ε1": 2.3, "ε2": 0.08}, "dip_in_reflectance": {"wavelength_nm": 690, "reflectance_percent": 3}, "interband_ε2": {"0.5 eV": 5.1, "0.75 eV": 1.5, "1 eV": 0.59, "1.25 eV": 0.25, "1.5 eV": 0.08, "2 eV": 0.05, "3 eV": 1.5, "5 eV": 1.4}, "colour_CIELAB": {"L*": 32, "a*": -6, "b*": -8, "C*": 10}, "sunlight_absorbed_by_an_opaque_piece_percent": 76, "daylight_through_a_10_nm_film_percent": 93, "width_of_hyperbolic_range_eV": 0.67, "absorption_of_a_small_sphere_in_water_um2_per_um3": {"400 to 700 nm": 5.7, "700 to 1350 nm": 17}, "mean_interband_ε2_from_800_to_2500_nm": 1.1}, "structure": {"cell": {"a": 8.21, "b": 9.782, "c": 10.318}, "sites": [["Bi", "8j", 0.1228, 0.3045, 0], ["Zn", "4a", 0, 0, 0.25], ["F", "4d", 0.5, 0, 0], ["F", "8j", 0.1422, 0.7118, 0], ["F", "16k", 0.0764, 0.141, 0.1313], ["F", "16k", 0.2282, 0.4001, 0.1536]], "relaxed_in": "r²SCAN", "starting_structure": "a calculated one from the Alexandria database"}, "ground_state": {"method": "r²SCAN", "program": "dft", "energy_above_hull_meV_per_atom": 102, "magnetic_order": "none"}, "notes_on_the_results": {"notes": ["The free electrons' plasma energy is 2.06 eV (2.3 along a, 2.4 along b and 1.4 along c). The plasmon is given for light polarised along b, where the crystal conducts best. With the transitions between bands, the lowest plasmon lies at 1.43 eV, where that polarisation's ε₁ rises through zero and ε₂, with the free electrons' part, is 0.27. By axis, the lowest plasmons are: 1.59 eV along a, 1.43 eV along b and 0.79 eV along c.", "Up to 8 eV, the mean ε₂ of the transitions between bands has local peaks of 5.5 at 0.5 eV, 1.6 at 3.4 eV, 2.0 at 5.3 eV and 1.6 at 6.6 eV. For light polarised along b, the ε₂ of the transitions between bands is already over 1 at 0.3 eV, the lowest energy that is looked at, so no onset is given. But it falls under 1 higher up. Counting only energies below 5 eV, it stays there longest from 0.88 eV, and that stretch ends at 2.44 eV. It stays under 1 from the plasmon up to 2.44 eV, which is a clear window of 1.01 eV.", "At 633 nm, depending on the polarisation, it reflects 0% along a, 3% along b and 9% along c, a contrast of 9 points.", "Between 0.5 and 5 eV, a small sphere of it in water absorbs with its most prominent peak at 1.04 eV, where its cross-section for each volume is 56 μm² per μm³ and ε is −3.1 + 1.0i for the polarisation that absorbs most. The sphere's plasmon needs ε₁ near −3.5 and a small ε₂.", "From 0.84 eV to 1.51 eV the crystal is hyperbolic: ε₁ is negative for one polarisation and positive for another, and in both larger in size than ε₂. The loss matters least at 0.96 eV, where ε is −5.0 + 1.8i along a, −4.2 + 1.3i along b and 1.1 + 0.27i along c. Its lower end is set by the positive ε₁, and just beyond it ε is 0.32 + 0.40i along c. Its upper end is set by the negative ε₁, and just beyond it ε is −0.31 + 0.32i along a.", "The remaining notes are on the crystal's structure and ground state.", "The ground state's Fermi level lies about 1.5 eV above a gap of about 0.6 eV, with 2 electrons between them for every 28 atoms.", "By the formula's charges, its Bi has a partly filled s shell, so in the real crystal those ions may split into two valences and open a gap. In our tests BaBiO₃, SrBiO₃ and BiO₂ were metals with one Bi site, but had gaps in lower forms with two."]}, "run_times": {"this_property": ["r²SCAN single point with independent-particle optics (28 atoms, 144 k-points, 72-point k-mesh for the optics, 246 bands, k·p interpolation between the k-points): 1.9 min on 16 vCPUs (AMD EPYC)."]}}